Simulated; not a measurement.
{"series": "Knocking atoms off bare Cu(111), then modified (added H: 9 in the cell, or 13.7 per nm²), along the normal", "what_changes": "the kicked atoms", "about": "These values are gathered from the members' own records, and the series may have further members that aren't given here. A pair of members is compared in the methods that have both. The methods disagree on it if two put it in opposite orders, each by more than any stated margin, and it's otherwise too close to tell if one is within that margin. Signs are counted likewise. A percentage is null where the mean size is within the margin. Agreement between methods doesn't show that they're right.", "quantities": [{"quantity": "the least kick that takes it off, in eV", "methods_and_checks": ["Molecular dynamics in r²SCAN in VASP, on few k-points, with each threshold found to within 3%. Where surfaces are compared, each has one site, chosen for its few bonds to the host, and beside a foreign atom if any is. It needn't be the easiest site. A group's atoms all get the same velocity, and the threshold for a recoil of just one of them could be quite different. A sample was searched again in other functionals. Three thresholds in r²SCAN were checked against electron-beam damage. A threshold's largest part is the energy to free an atom, which was checked by 24 elements' cohesive energies, without zero-point or spin–orbit terms. In r²SCAN those are a mean of 0.36 eV (6%) off, and the differences between elements 0.51 eV (25%), of which 94% have the right sign. The three thresholds meet the marks that were set beforehand, but those differences miss theirs, of 20%, so a comparison between elemental solids is rough."], "members": [{"member": "Cu from atom 52, with 12 bonds to Cu and H", "r²SCAN": 5.5}, {"member": "CuH from atom 52, with 13 bonds to Cu and H", "note": "Cu leaves.", "r²SCAN": 5.53}, {"member": "H from atom 64, with 3 bonds to Cu", "r²SCAN": 2.69}]}, {"quantity": "the frozen removal energy, in eV", "methods_and_checks": ["In VASP, on few k-points. The energy to take the kicked atoms far away with every atom frozen, theirs and the slab's, as single points on the r²SCAN structure. The slab and the free atoms are each neutral, and each the lowest that a few starting spins led to. The other methods start from r²SCAN's electronic states, and only rVV10 has long-range dispersion. Nothing relaxes, so it's more than a desorption energy. It can't be measured."], "members": [{"member": "Cu from atom 52, with 12 bonds to Cu and H", "r²SCAN": 5.24, "r²SCAN+rVV10": 5.5, "PBEsol": 5.52, "RPBE": 4.03}, {"member": "CuH from atom 52, with 13 bonds to Cu and H", "r²SCAN": 5.22, "r²SCAN+rVV10": 5.52, "PBEsol": 5.45, "RPBE": 3.78}, {"member": "H from atom 64, with 3 bonds to Cu", "r²SCAN": 2.68, "r²SCAN+rVV10": 2.72, "PBEsol": 2.77, "RPBE": 2.34}], "agreement": {"margin": 0.1, "all methods": {"on_each_member's_sign": {"agree": 3, "disagree": 0}, "on_each_pair's_order": {"agree": 2, "disagree": 0, "too_close_to_tell": 1}}, "r²SCAN+rVV10 against r²SCAN": {"on_each_member's_sign": {"agree": 3, "disagree": 0}, "on_each_pair's_order": {"agree": 2, "disagree": 0, "too_close_to_tell": 1}, "mean_difference": 0.2, "mean_absolute_difference_as_percent_of_the_mean_size": 4.6, "mean_absolute_difference_in_changes_between_members_as_percent_of_their_mean_size": 10.2}, "PBEsol against r²SCAN": {"on_each_member's_sign": {"agree": 3, "disagree": 0}, "on_each_pair's_order": {"agree": 2, "disagree": 0, "too_close_to_tell": 1}, "mean_difference": 0.2, "mean_absolute_difference_as_percent_of_the_mean_size": 4.6, "mean_absolute_difference_in_changes_between_members_as_percent_of_their_mean_size": 7.4}, "RPBE against r²SCAN": {"on_each_member's_sign": {"agree": 3, "disagree": 0}, "on_each_pair's_order": {"agree": 2, "disagree": 0, "too_close_to_tell": 1}, "mean_difference": -0.997, "mean_absolute_difference_as_percent_of_the_mean_size": 22.8, "mean_absolute_difference_in_changes_between_members_as_percent_of_their_mean_size": 43.0}}}]}